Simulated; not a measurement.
{"formula": "BiSiTe3", "space_group": "P-31m", "property": "point defect", "of": {"defect": "Br on Te's site"}, "method": {"name": "HSE06 supercell at one k-point, with the atoms held where r²SCAN+rVV10 left them after a search in PBEsol, and corrected for its size", "program": "VASP 6.6.1, with our DFT code for the band gap and the permittivities, and pydefect 0.10.1 for the correction", "known_error": "Twenty donors' levels were 0.13 eV from measured ones on average, but the eight deeper than 0.1 eV were 0.3 off and the worst 1.2."}, "notes": ["Charges from +1 to −1 were calculated, in a supercell of 50 atoms whose images lie 10.3 Å apart. There, at one mean-value k-point, away from Γ, VASP relaxed ten defect structures with PBEsol, and then, with r²SCAN+rVV10, the best at each charge that the defect held. A relaxation stops, often at its first step in the second functional, once it is predicted to gain under 4 meV more in the first or 8 meV in the second, and that gain is counted. One that runs out of steps may have up to 50 meV left. The size correction (after Kumagai and Oba) uses a static permittivity of 10 to 34 by axis.", "Only the nearest neighbours are listed, so longer bonds may be left out.", "The remaining notes are on the crystal's structure and ground state.", "The ground state's two gaps alone don't show whether spin–orbit coupling has inverted the bands.", "Without spin–orbit coupling, the gap in r²SCAN+rVV10 of a compound of Pb, Bi or Po can be far wider than the real one, as it is in PbTe and Bi₂Te₃.", "With spin–orbit coupling a gap in r²SCAN+rVV10 is usually too narrow, unless the bands are inverted, so it needn't be nearer the real one than the gap without."], "values": {"host_band_gap_eV": 1.18, "stable_charges": [1, -1], "transition_levels": [{"charges": "+1/-1", "above_valence_band_eV": 0.86, "below_conduction_band_eV": 0.32}]}, "structure": {"cell": {"a": 7.294, "c": 7.306}, "sites": [["Bi", "2c", "1/3", "2/3", 0], ["Si", "2e", 0, 0, 0.1584], ["Te", "6k", 0.3265, 0, 0.2725]], "relaxed_in": "r²SCAN+rVV10", "starting_structure": "a calculated one, made by putting other elements into a structure from the Materials Project or the Crystallography Open Database and relaxing it with the learned potential PET-OMat"}, "ground_state": {"method": "r²SCAN+rVV10", "program": "our DFT code", "energy_above_hull_meV_per_atom": 0, "magnetic_order": "none"}, "notes_on_the_results": {"notes": ["VASP then ran HSE06 on four of the defect's structures and on the perfect cell, with the atoms held. Those are the states that were stable in r²SCAN or might become so, and the hybrid hasn't tested any other charge. The valence-band top is the perfect cell's highest level, moved by r²SCAN's step from its k-point to the true top, and the gap of 1.2 eV is HSE06's by our DFT code. These values leave out spin–orbit coupling, which narrows the ground state's gap by 0.71 eV.", "As the Fermi level rises through the gap, the defect's charge goes from +1 to −1. (+1/−1) lies 0.86 eV above the valence-band top and 0.32 eV below the conduction-band bottom. It takes more than one electron at once (negative U), and there the charge 0 lies 0.22 eV higher.", "Counting from the valence-band top, the study from r²SCAN+rVV10's energies, in the same gap, has (+1/−1) at 0.84 eV.", "At a charge of +1, it has 1 Si at 2.33 Å, where Te had 1 Si at 2.52 Å, and lies 0.3 Å off the site. At a charge of −1, it has 1 Si at 2.28 Å, where Te had 1 Si at 2.52 Å, and lies 0.8 Å off the site."]}, "run_times": {"this_property": ["Our DFT code, r²SCAN single point, 2 runs (10 atoms): 8 s (4×4×4 k-mesh) and 16 s (5×5×5 k-mesh) on 4 vCPUs (Intel Xeon).", "Our DFT code, r²SCAN single point with band energies, 3 runs (10 atoms, 4×4×4 k-mesh): from 8 s (bands at 10 k-points) to 12 s (bands at 34 k-points) on 4 vCPUs, summing to 29 s.", "Our DFT code, HSE06 single point with band energies (10 atoms, 4×4×4 k-mesh, bands at 2 k-points): 2.0 min on 16 vCPUs (Intel Xeon).", "Our DFT code, r²SCAN DFPT Γ-point phonons, permittivity and Born charges with their ground state (10 atoms, 81 k-points, 375-point k-mesh for the density and further k-points of its own for the field's response): 5.4 min on 4 vCPUs (AMD EPYC).", "pydefect, finite-size charge corrections, 25 runs: 2 to 5 s each on 4 vCPUs, summing to 79 s.", "Its runs, timed or not, include those on the perfect crystal, and the semilocal search for the defect's structures."]}}